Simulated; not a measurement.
{"formula": "SrLaAlS4", "space_group": "P2_1/m", "property": "band gap", "method": {"name": "HSE06, without phonons or spin–orbit coupling, but for the values that name the coupling", "program": "dft", "known_error": "In our tests on 150 semiconductors to which it gave 1 to 4 eV, HSE06 missed the measured gap by 0.3 eV on average, and was up to about 1 eV too narrow in ionic ones."}, "notes": ["HSE06's band edges were sought on its k-mesh, at points where the ground state's bands lie at or near their edges, and where its own levels pointed to a narrower gap. So a place that symmetry doesn't fix is usually taken from those bands, and is only rough.", "Coordinates of k are in the reciprocal axes of the conventional cell."], "values": {"band_gap_eV": 2.63, "gap_type": "indirect", "valence_top_at": "Γ", "conduction_bottom_at": "zone-boundary point k = (0.5, 0, 0)", "least_direct_gap_eV": 2.92, "least_direct_gap_at": "near k = (0.4, 0, −0.01)", "band_gap_with_spin_orbit_eV": 2.63}, "structure": {"cell": {"a": 6.668, "b": 6.667, "c": 8.18, "beta": 107.58}, "sites": [["Sr", "2e", 0.2366, 0.25, 0.434], ["La", "2e", 0.2776, 0.25, 0.9466], ["Al", "2e", 0.7327, 0.25, 0.8066], ["S", "2e", 0.9214, 0.25, 0.0832], ["S", "2e", 0.9314, 0.25, 0.6327], ["S", "4f", 0.4969, 0.0035, 0.246]], "relaxed_in": "r²SCAN", "starting_structure": "a calculated one from the Alexandria database"}, "ground_state": {"method": "r²SCAN", "program": "dft", "energy_above_hull_meV_per_atom": 28, "band_gap_eV": 2.16, "magnetic_order": "none"}, "notes_on_the_results": {"notes": ["Spin–orbit coupling doesn't change the gap in r²SCAN on this structure, and so is taken not to change HSE06's."]}, "run_times": {"this_property": ["HSE06 single point with band energies (14 atoms, 24 k-points, bands at 3 k-points): 26 s on 16 vCPUs (AMD EPYC).", "r²SCAN+SOC single point with band energies (14 atoms, 24 k-points, with a search for the band edges over many further k-points): 15 s on 16 vCPUs (AMD EPYC).", "Together these used 11 vCPU-minutes.", "Of these, the runs added for a study of the band edges with spin–orbit coupling (methods run: r²SCAN+SOC) used 4.0 vCPU-minutes.", "A calculation may also rest on runs that weren't added for it."]}}